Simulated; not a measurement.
{"formula": "CaMnCoP2", "space_group": "I-4m2", "property": "magnetic moments under pressure", "method": {"name": "r²SCAN, from cells of slightly less and more volume with the shape and atoms relaxed, at 0 K", "program": "dft", "known_error": "In our tests of r²SCAN on three strongly magnetic metals, the net moment's fall with pressure was within 12% of the measured one in two of them, but three times too small in YFe₂, and in 29 crystals whose d ln m/d ln V was 1 or more, another meta-GGA found no magnetic order in half, and typically differed by a factor of two in the rest."}, "notes": ["The remaining notes are on the crystal's structure and ground state.", "r²SCAN puts the magnetic metals Cr, Fe and Co too low in energy beside many of their compounds, so one that has been made can seem unstable, most of all where that element is among its competing phases.", "r²SCAN can give a metal moments that are too large, or that the real one lacks, and can choose the wrong order."], "structure": {"cell": {"a": 3.782, "c": 11.282}, "sites": [["Ca", "2a", 0, 0, 0], ["Mn", "2c", 0, 0.5, 0.25], ["Co", "2d", 0, 0.5, 0.75], ["P", "4e", 0, 0, 0.362]], "relaxed_in": "r²SCAN", "starting_structure": "a calculated one from the Open Quantum Materials Database"}, "values": {"log_moment_slope_with_log_volume": 1.59, "hydrostatic_bulk_modulus_GPa": 55.6}, "ground_state": {"method": "r²SCAN", "program": "dft", "energy_above_hull_meV_per_atom": 99, "magnetic_order": "ferrimagnetic"}, "notes_on_the_results": {"notes": ["With 2% less and more volume (steps of 0.02 in ln V), and the shape and atoms relaxed, in the same magnetic order, the pressure changes by +1.11 and −1.11 GPa, which is a bulk modulus of 55.6 GPa. Each 1% of volume changes a by 0.15% and c by 0.70%.", "The integral of the spin density's size, which is 0.95 μB per atom, changes by −3.31% when squeezed and by +3.04% when stretched, so d ln m/d ln V is 1.59. The net moment changes by −0.034 and +0.027 μB per formula unit."]}, "run_times": {"this_property": ["r²SCAN relaxation in a fixed cell, 7 runs (5 atoms, 972 k-points, spin-polarised): from 7 s (1 step) to 18 s (3 steps) on 16 vCPUs (AMD EPYC), summing to 96 s."]}}